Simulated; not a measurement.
{"material": "amorphous P₀.₇Hf₀.₃O₂.₃₅ on GaN", "family": "amorphous insulators on GaN and silicon carbide", "design": {"channel": "GaN", "host": "P", "guest": "Hf", "share": 0.3, "nitrogen": 0}, "what": "one cell of amorphous P₀.₇Hf₀.₃O₂.₃₅", "formula": "Hf10O75P22", "method": "Quenched from the melt with the learned potential PET-MAD, which also gave the vibrations, and relaxed with its cell in r²SCAN (our DFT code). The gap with vibrations is from one snapshot, so its difference from the gap at rest is noisy. A gap is at Γ. It passes over one filled level for every 20 anions, and up to as many empty ones that are spread over fewer than ten atoms. The optical permittivity is from r²SCAN in VASP.", "check_against_measurements": {"summary": "Barriers for holes were compared with 18 photoemission values from three groups, mostly of simple oxides on GaN. A change of insulator within one group's values was 0.63 eV off, against 1.03 eV for predicting no change, but among the metal oxides alone it was hardly better than predicting no change. Barriers for electrons failed the same check (1.6 eV off, no better than no change), and oxynitrides, the interface's own dipole and the other properties are unchecked.", "properties": {"barrier for holes": {"bar": "missed, with an error in a change of 0.63 eV, where 0.5 was allowed and predicting no change gives 1.03", "least_change_taken_as_resolved": "0.65 eV"}}, "failed": {"barrier for electrons": "an error in a change of 1.63 eV, against a bar of 0.50 and 1.60 for predicting no change"}}, "known_limit": "Against 12 measured cases on GaN and SiC, ten of this method's conduction edges were within about 0.8 eV, as often high as low. MgO's was about 3 eV too low, and that of an oxide of Al and Ti 1.5 eV too high. So a change in the barrier for electrons between insulators was no better than predicting none.", "caveats": ["By our own rule, a cell is partly crystallised if its cations' strongest Bragg peak is over half a perfect crystal's. Glassy ones have 0.15 to 0.4 of it, and some lie between.", "The hybrid's gaps of these glasses can miss those of real films by about 2 eV either way. Silica's is 9.9 eV against a measured 8.9 (Afanas'ev and Stesmans, 2000), and MgO's barriers on GaN are 2.3 eV for holes and 0.1 for electrons, against a measured 1.2 and 2.8 (Supardan and colleagues, 2019)."], "quench_ps": 14.1, "partly_crystallised": false, "density_g_cm3": 3.298, "optical_permittivity_zz": 2.304, "gap_ev": {"r2scan": 5.387, "hse06": 6.632, "dielectric_dependent_pbe0": 9.099, "dielectric_dependent_pbe0_with_vibrations": 9.127}, "cations": {"Hf": {"anions_around": 5.7, "median_bond_angstrom": 2.077}, "P": {"anions_around": 4.0, "median_bond_angstrom": 1.536}}, "largest_force_left_ev_angstrom": 0.053, "structure_from_learned_potential": {"lattice_angstrom": [[12.224, 0.0, 0.0], [0.0, 12.224, 0.0], [0.0, 0.0, 12.224]], "sites_fractional": [["O", 0.0486, 0.7934, 0.3973], ["O", 0.2463, 0.0968, 0.1864], ["O", 0.4706, 0.2944, 0.8917], ["O", 0.2738, 0.5704, 0.5192], ["Hf", 0.2424, 0.2479, 0.4823], ["Hf", 0.0019, 0.9863, 0.6961], ["Hf", 0.7086, 0.8948, 0.034], ["P", 0.0251, 0.3031, 0.4527], ["P", 0.3151, 0.5851, 0.6322], ["P", 0.1857, 0.5782, 0.8341], ["O", 0.1632, 0.0597, 0.7215], ["O", 0.7753, 0.1721, 0.8258], ["O", 0.8435, 0.0873, 0.1787], ["O", 0.4461, 0.0568, 0.2223], ["O", 0.1218, 0.8653, 0.2207], ["O", 0.9527, 0.7487, 0.2213], ["O", 0.7954, 0.5258, 0.9426], ["P", 0.8437, 0.1635, 0.5359], ["O", 0.5257, 0.425, 0.5132], ["O", 0.7671, 0.8882, 0.4438], ["O", 0.2165, 0.6601, 0.2973], ["O", 0.2689, 0.0966, 0.5428], ["O", 0.8752, 0.5536, 0.2998], ["P", 0.5754, 0.0769, 0.2015], ["O", 0.2979, 0.7943, 0.4698], ["O", 0.9715, 0.3806, 0.3645], ["O", 0.9204, 0.0895, 0.6039], ["O", 0.5794, 0.1544, 0.7839], ["O", 0.3291, 0.266, 0.3487], ["O", 0.7376, 0.5657, 0.1364], ["O", 0.3519, 0.7087, 0.6556], ["O", 0.7493, 0.8593, 0.1988], ["P", 0.6654, 0.1275, 0.8767], ["P", 0.3472, 0.3559, 0.26], ["P", 0.4723, 0.2333, 0.7836], ["O", 0.84, 0.1158, 0.4189], ["O", 0.4279, 0.4603, 0.0224], ["O", 0.1605, 0.7512, 0.606], ["O", 0.7346, 0.704, 0.3723], ["P", 0.2091, 0.0149, 0.6161], ["O", 0.5973, 0.7833, 0.5125], ["P", 0.453, 0.3934, 0.6009], ["O", 0.3009, 0.5358, 0.8785], ["O", 0.8903, 0.8686, 0.663], ["O", 0.8621, 0.9637, 0.0168], ["O", 0.0898, 0.209, 0.4021], ["O", 0.213, 0.5609, 0.7087], ["P", 0.7093, 0.7788, 0.4727], ["Hf", 0.8547, 0.6717, 0.8899], ["O", 0.6141, 0.6004, 0.9731], ["O", 0.409, 0.5092, 0.6669], ["P", 0.905, 0.0654, 0.0741], ["Hf", 0.7931, 0.9938, 0.3194], ["O", 0.4551, 0.3417, 0.2036], ["O", 0.7909, 0.748, 0.0165], ["P", 0.0988, 0.7941, 0.8924], ["P", 0.9005, 0.1787, 0.8654], ["O", 0.6028, 0.0001, 0.1077], ["P", 0.8395, 0.7562, 0.6805], ["O", 0.1108, 0.9626, 0.5602], ["O", 0.8877, 0.1681, 0.9973], ["P", 0.3577, 0.0802, 0.1294], ["O", 0.9196, 0.6695, 0.7234], ["O", 0.5926, 0.1953, 0.1742], ["O", 0.3318, 0.9754, 0.0637], ["O", 0.2948, 0.9137, 0.6427], ["P", 0.3606, 0.555, 0.992], ["Hf", 0.5229, 0.2962, 0.0527], ["O", 0.9522, 0.2805, 0.8339], ["O", 0.651, 0.4087, 0.0384], ["Hf", 0.7935, 0.6988, 0.2213], ["O", 0.6754, 0.0064, 0.8978], ["O", 0.3771, 0.1726, 0.7455], ["O", 0.9505, 0.94, 0.2985], ["P", 0.7019, 0.5198, 0.0273], ["Hf", 0.1664, 0.9682, 0.1068], ["O", 0.0443, 0.5611, 0.4222], ["Hf", 0.159, 0.6809, 0.441], ["P", 0.9834, 0.5066, 0.3275], ["P", 0.5411, 0.694, 0.0301], ["O", 0.7593, 0.7595, 0.7802], ["O", 0.03, 0.0548, 0.087], ["O", 0.0037, 0.728, 0.9369], ["O", 0.0708, 0.8625, 0.7956], ["P", 0.2743, 0.7981, 0.5899], ["O", 0.9261, 0.2716, 0.5229], ["O", 0.0875, 0.5237, 0.8709], ["P", 0.0162, 0.8366, 0.2854], ["O", 0.508, 0.3299, 0.6982], ["O", 0.1161, 0.3589, 0.5199], ["O", 0.6384, 0.1949, 0.9754], ["O", 0.1909, 0.7062, 0.8535], ["Hf", 0.2182, 0.5277, 0.2115], ["O", 0.5377, 0.6835, 0.1495], ["O", 0.2675, 0.5878, 0.0678], ["O", 0.249, 0.3599, 0.1809], ["O", 0.7421, 0.1991, 0.5855], ["O", 0.3989, 0.1737, 0.0608], ["O", 0.3361, 0.4698, 0.3153], ["O", 0.5744, 0.8022, 0.9808], ["O", 0.343, 0.3375, 0.5759], ["O", 0.4266, 0.6634, 0.97], ["O", 0.0582, 0.4987, 0.2265], ["O", 0.1538, 0.8592, 0.982], ["O", 0.9518, 0.0693, 0.8304], ["O", 0.6335, 0.0438, 0.3055], ["O", 0.788, 0.7211, 0.5691]]}, "structure_after_r2scan": {"lattice_angstrom": [[12.127, -0.181, -0.355], [-0.181, 11.915, 0.027], [-0.355, 0.027, 12.787]], "sites_fractional": [["O", 0.0725, 0.8018, 0.3891], ["O", 0.2669, 0.0886, 0.1663], ["O", 0.4652, 0.3021, 0.8923], ["O", 0.2647, 0.5669, 0.5447], ["Hf", 0.2522, 0.249, 0.4865], ["Hf", 0.9816, 0.9932, 0.7008], ["Hf", 0.7191, 0.8995, 0.0246], ["P", 0.0345, 0.3027, 0.4491], ["P", 0.3125, 0.588, 0.6525], ["P", 0.1969, 0.5825, 0.8502], ["O", 0.1495, 0.0695, 0.7269], ["O", 0.7694, 0.1913, 0.8359], ["O", 0.8654, 0.1006, 0.1732], ["O", 0.467, 0.0406, 0.2039], ["O", 0.1231, 0.8454, 0.2067], ["O", 0.9461, 0.736, 0.2393], ["O", 0.7601, 0.52, 0.913], ["P", 0.8455, 0.1722, 0.5219], ["O", 0.5436, 0.4545, 0.545], ["O", 0.7937, 0.8817, 0.4132], ["O", 0.2247, 0.6365, 0.3225], ["O", 0.2537, 0.0994, 0.5575], ["O", 0.8545, 0.5354, 0.2993], ["P", 0.5942, 0.0814, 0.1904], ["O", 0.2934, 0.7996, 0.4925], ["O", 0.973, 0.3726, 0.3606], ["O", 0.8979, 0.097, 0.6078], ["O", 0.5707, 0.1597, 0.7925], ["O", 0.3302, 0.2563, 0.3566], ["O", 0.7761, 0.5769, 0.0996], ["O", 0.3442, 0.717, 0.673], ["O", 0.7637, 0.8483, 0.1769], ["P", 0.6623, 0.1374, 0.8824], ["P", 0.3306, 0.3324, 0.2567], ["P", 0.4676, 0.2432, 0.7874], ["O", 0.8606, 0.1162, 0.4142], ["O", 0.4199, 0.4516, 0.0362], ["O", 0.1488, 0.7451, 0.6091], ["O", 0.716, 0.6964, 0.3655], ["P", 0.19, 0.0201, 0.6284], ["O", 0.6176, 0.8141, 0.4998], ["P", 0.4647, 0.4097, 0.6155], ["O", 0.3205, 0.5759, 0.9027], ["O", 0.8655, 0.8739, 0.6618], ["O", 0.8753, 0.9698, 0.021], ["O", 0.0943, 0.2034, 0.4075], ["O", 0.2228, 0.556, 0.733], ["P", 0.7197, 0.7837, 0.4545], ["Hf", 0.8299, 0.6642, 0.8551], ["O", 0.5994, 0.6035, 0.9869], ["O", 0.4127, 0.5169, 0.683], ["P", 0.9216, 0.0763, 0.0735], ["Hf", 0.8183, 0.0011, 0.3064], ["O", 0.4116, 0.2943, 0.1814], ["O", 0.7707, 0.77, 0.9445], ["P", 0.0784, 0.7894, 0.8859], ["P", 0.8998, 0.1899, 0.8685], ["O", 0.6302, 0.0162, 0.0985], ["P", 0.8278, 0.7502, 0.6591], ["O", 0.0875, 0.9652, 0.5741], ["O", 0.8998, 0.1778, 0.9953], ["P", 0.373, 0.0572, 0.1138], ["O", 0.9147, 0.6736, 0.7102], ["O", 0.5979, 0.2064, 0.1724], ["O", 0.3337, 0.9438, 0.0644], ["O", 0.2759, 0.9184, 0.6585], ["P", 0.3564, 0.5544, 0.0221], ["Hf", 0.5137, 0.2913, 0.0502], ["O", 0.9548, 0.293, 0.8369], ["O", 0.6467, 0.4119, 0.0477], ["Hf", 0.7781, 0.6868, 0.2265], ["O", 0.6771, 0.0132, 0.8975], ["O", 0.3688, 0.1861, 0.7418], ["O", 0.9706, 0.9426, 0.2824], ["P", 0.7007, 0.5204, 0.0157], ["Hf", 0.1682, 0.9558, 0.1023], ["O", 0.0267, 0.566, 0.4203], ["Hf", 0.1582, 0.6745, 0.4491], ["P", 0.9701, 0.5035, 0.3265], ["P", 0.5545, 0.6918, 0.0648], ["O", 0.7319, 0.729, 0.7317], ["O", 0.0477, 0.0662, 0.0879], ["O", 0.9862, 0.7097, 0.916], ["O", 0.0511, 0.866, 0.7961], ["P", 0.2618, 0.801, 0.6038], ["O", 0.9436, 0.2736, 0.5242], ["O", 0.1139, 0.5087, 0.8918], ["P", 0.0248, 0.8301, 0.28], ["O", 0.5149, 0.3408, 0.7112], ["O", 0.1313, 0.3682, 0.5069], ["O", 0.6363, 0.2025, 0.9768], ["O", 0.1786, 0.713, 0.8505], ["Hf", 0.2087, 0.516, 0.2224], ["O", 0.6024, 0.671, 0.1731], ["O", 0.252, 0.5655, 0.0803], ["O", 0.21, 0.3413, 0.2109], ["O", 0.7392, 0.219, 0.5391], ["O", 0.4169, 0.1398, 0.0352], ["O", 0.3538, 0.4564, 0.2903], ["O", 0.567, 0.8074, 0.0215], ["O", 0.3601, 0.3452, 0.5727], ["O", 0.4255, 0.6635, 0.0559], ["O", 0.0437, 0.5064, 0.2331], ["O", 0.1284, 0.8547, 0.9799], ["O", 0.9378, 0.0765, 0.8294], ["O", 0.6575, 0.0473, 0.2904], ["O", 0.8015, 0.7192, 0.5419]]}, "run_times": ["r²SCAN and HSE06 on the channel's crystal in our DFT code (4 atoms): 11 s on 16 vCPUs (Intel Xeon).", "melt, quench and vibrations of the glass with PET-MAD, 6 runs (107 atoms): 994 to 3,502 s each on 4 vCPUs (AMD EPYC, Intel Xeon).", "r²SCAN relaxation of the glass in our DFT code, 6 runs (107 atoms): 301 to 985 s each on 16 vCPUs (AMD EPYC, Intel Xeon).", "levels of the glass in our DFT code, once with HSE06 and twice with dielectric-dependent PBE0, 6 runs (107 atoms): 343 to 1,251 s each on 16 vCPUs (AMD EPYC, Intel Xeon).", "melt and quench of the insulator on the channel with PET-MAD, 10 runs (291 atoms): 804 to 2,392 s each on 16 vCPUs (AMD EPYC, Intel Xeon).", "r²SCAN relaxation of the stack in our DFT code, 10 runs (381 atoms): 483 to 1,028 s each on 16 vCPUs (AMD EPYC, Intel Xeon)."]}